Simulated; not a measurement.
{"formula": "HfGe2", "space_group": "Cmcm", "property": "surface energy and work function", "of": {"face": "(0 1 0)", "termination": "Ge, with Hf at 0.71 Å beneath it as cut"}, "method": {"name": "r²SCAN on a slab", "program": "dft", "known_error": "In our r²SCAN tests, work functions were 0.2 eV too low on average and up to 0.7 (37 faces of 16 crystals), and five elements' mean surface energies within 21% of measurement; compounds' are untested."}, "notes": ["The surface stress is rough: in our test on one face of a metal, it went from 0.8 to 1.9 N/m with the mesh and the thickness.", "The cut breaks 28.2 Hf–Ge (3.13 Å), 14.1 Ge–Ge (2.58 Å) and 14.1 Hf–Hf (3.71 Å) bonds per nm², for the two new faces together.", "The slab is bare and stoichiometric. A learned potential (PET-OMat) chose its cut and starting positions, from which r²SCAN relaxed it. A reconstruction may have been missed, and no other thickness was tried.", "The values leave out spin–orbit coupling."], "structure": {"cell": {"a": 3.788, "b": 15.047, "c": 3.746}, "sites": [["Hf", "4c", 0, 0.1065, 0.25], ["Ge", "4c", 0, 0.4409, 0.25], ["Ge", "4c", 0, 0.7498, 0.25]], "relaxed_in": "r²SCAN", "starting_structure": "a measured one from the Crystallography Open Database", "slab": {"atoms": 12, "thickness_A": 15.0, "surface_cell": {"a": 3.75, "b": 3.79, "gamma": 90.0}}}, "values": {"surface_energy_J_per_m2": 1.3, "work_function_eV": 4.28, "tensile_surface_stress_averaged_over_directions_N_per_m": 1.3, "outer_atoms_move_out_from_slab_middle_A": {"Ge": -0.09}}, "ground_state": {"method": "r²SCAN", "program": "dft", "energy_above_hull_meV_per_atom": 0, "magnetic_order": "none"}, "run_times": {"this_property": ["The learned potential PET-OMat, first guess at the structure, which DFT may not use (6 atoms): 15 s on 4 vCPUs (Intel Xeon).", "The learned potential PET-OMat, screening and relaxations of candidate slabs, 3 runs (at most 112 atoms): from 24 s (1 face) to 1.8 min (13 faces) on 16 vCPUs (AMD EPYC), summing to 2.8 min.", "r²SCAN relaxation in a fixed cell, 4 runs (cell with vacuum): from 26 s (12 atoms, 100 k-points, 3 steps) to 15 min (48 atoms, 30 k-points, 5 steps) on 16 vCPUs (AMD EPYC), summing to 22 min.", "r²SCAN single point, 8 runs: from 14 s (12 atoms, 225 k-points, cell with vacuum) to 5.3 min (48 atoms, 60 k-points, cell with vacuum) on 16 vCPUs, summing to 10 min.", "Together these used 9.4 vCPU-hours.", "These runs were for 4 cuts of its faces together."]}}